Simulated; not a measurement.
{"formula": "Li3CrO4", "space_group": "P2_12_12_1", "property": "refractive index and optical absorption", "method": {"name": "r²SCAN+U by independent particles, moved to HSE06's gap, without excitons, local fields, phonons or spin–orbit coupling", "program": "dft", "known_error": "We have no test on magnets, and in our tests on 54 other crystals with direct gaps over 1.2 eV, it missed the refractive index measured below the gap by 3% on average."}, "notes": ["HSE06 can hold up moments and open a false gap in a compound that is really a metal, as many with one d electron or a mixed valence are.", "The onsets share the error of HSE06's gap. In our tests on 44 magnetic insulators of 3d metals, HSE06 missed the measured gap, mostly an edge of absorption, by 0.7 eV on average, and was usually too wide.", "The remaining notes are on the crystal's structure and ground state.", "r²SCAN+U can choose the wrong magnetic order, or give one to a crystal that really has none.", "With a U, an order of the d orbitals can distort a crystal far more than it really does."], "caution": "Some of these results are doubtful; see the notes after them.", "structure": {"cell": {"a": 5.026, "b": 6.281, "c": 10.775}, "sites": [["Li", "4a", 0.1872, 0.2465, 0.4156], ["Li", "4a", 0.1926, 0.754, 0.4168], ["Li", "4a", 0.1973, 0.0034, 0.172], ["Cr", "4a", 0.1847, 0.4974, 0.6637], ["O", "4a", 0.1548, 0.9981, 0.8375], ["O", "4a", 0.1993, 0.2818, 0.0896], ["O", "4a", 0.2043, 0.4972, 0.3122], ["O", "4a", 0.2146, 0.7256, 0.0879]], "relaxed_in": "r²SCAN+U (U = 1 eV on Cr)", "starting_structure": "a calculated one from the Materials Cloud three-dimensional crystals database, as copied in the data set Massive Atomic Diversity"}, "values": {"refractive_index_at_long_wavelengths": 1.91, "electronic_permittivity": 3.65, "refractive_index_at_589_nm": 2.08, "refractive_index_at_589_nm_by_polarisation": {"along a": 2.07, "along b": 2.14, "along c": 2.05}, "birefringence_at_long_wavelengths": 0.029, "birefringence_at_589_nm": 0.091, "abbe_number": null, "onset_of_direct_absorption_at_1_per_μm_eV": 2.44, "onset_above_band_gap_eV": 0.02, "onset_of_direct_absorption_at_10_per_μm_eV": 2.51, "direct_absorption_at_589_nm_per_μm": 0, "efficiency_of_an_ideal_solar_cell_0.5_μm_thick_by_direct_absorption_percent": 8.4}, "ground_state": {"method": "r²SCAN+U", "program": "dft", "energy_above_hull_meV_per_atom": 6, "magnetic_order": "ferromagnetic"}, "notes_on_the_results": {"notes": ["Every transition is moved up by 1.83 eV, which makes the least direct gap 2.44 eV, as in HSE06. The band gap in HSE06 is 2.41 eV, and without phonons nothing is absorbed between the two.", "The transition across r²SCAN+U's least direct gap, at Γ, is forbidden or nearly so: its Kane energy 2|p|²/m is under 0.01 eV. No transition at that point up to 3.0 eV higher has a mean Kane energy of 1 eV. But absorption is strong just above that gap, so the transition across the least direct gap doesn't describe the edge.", "The polarisations' onsets lie close together: their spread, from where one reaches 1 per μm to where all do, is 0.03 eV.", "Up to 9 eV, the mean ε₂, smoothed, has 5 peaks, of which the lowest in energy and the most prominent are 3.7 at 2.6 eV, 2.1 at 5.0 eV, 1.9 at 5.9 eV and 5.1 at 7.5 eV.", "The mean index rises by 0.7274 from 656 to 486 nm, for an Abbe number of 1.5, which doesn't count, since the crystal absorbs at or near those wavelengths.", "Sunlight (AM1.5G) offers 7.3 mA/cm² above the band gap of 2.41 eV, of which a film 500 nm thick on a mirror, with no reflection at its front, absorbs 4.4. With only the radiative loss of a perfect absorber with that gap, a film's efficiency would be 8.4%. That is as uncertain as the absorption near the edge.", "The shift exceeds the gap that it corrects, so the strength of the absorption near the edge is uncertain. Where that absorption is strong, the index is uncertain too, even at long wavelengths. In a magnet one shift for all transitions is crude, and those within an ion's own shell, which colour many such crystals, are missing.", "The remaining notes are on the crystal's structure and ground state.", "The crystal's relaxation began in space group Pnma with 32 atoms in the primitive cell, and didn't keep that symmetry.", "The crystal lies 6 meV per atom above another structure of this formula, one from the Materials Project in space group Pmn2_1.", "In our tests on oxides of tetravalent or pentavalent Cr, so narrow a gap in r²SCAN with a U was typically a quarter of HSE06's. So it may be several times too narrow, though the only one that we could set against measurement was too wide."]}, "run_times": {"this_property": ["HSE06 single point with band energies (32 atoms, 24 k-points, bands at 6 k-points, spin-polarised): 4.5 min on 16 vCPUs (AMD EPYC).", "r²SCAN+U single point with independent-particle optics, 2 runs (32 atoms, 144 k-points, spin-polarised): 1.9 min (1 k-point for the optics, 59 empty bands) and 18 min (101 empty bands) on 16 vCPUs (AMD EPYC).", "Together these used 6.4 vCPU-hours."]}}